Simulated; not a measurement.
{"formula": "BiSbTe3", "space_group": "P2/m", "property": "a dopant's or impurity's charge states, levels and formation energy", "of": {"defect": "W on Sb's site"}, "series": ["Guests on Sb's site in BiSbTe3 (P2/m)", "W on Sb's site in different crystals"], "results": {"r²SCAN+rVV10": {"method": {"name": "r²SCAN+rVV10 supercell at one k-point, searched from several starting structures in PBEsol, corrected for its size, and set against HSE06's band edges, with the energies of the states that are stable or nearly so from a larger supercell of 100 atoms at four k-points", "program": "VASP 6.6.1 for the supercells and the alignment of the band edges, and our DFT code for the host's permittivities, gap in HSE06 and competing phases, with our own scripts for the search, the relaxations and the size correction", "known_error": "As it's run here, against 33 measured levels of 4d and 5d metals on a site (21 in Si or Ge), this method was 0.18 eV off on average, or 14% of the gap (35% at worst), and mostly too high, where guessing mid-gap is 26% off. Any that it didn't find in the gap (5) count as at its edge. That passed our mark. For impurities of all sorts it missed our pass mark in Ge, since it lacked over a fifth of the levels and it often mistook the change from one guest to another: 29 levels were 24% of the gap off on average, and mostly too high. The tests of the method as it's run here weren't blind: the calculation, and our rules for which values count, were refined after results on those cases had been seen, though nothing was fitted to them. Formation energies were checked only for 8 interstitial 3d metals in Si, and were 0.43 eV (16%) from measured ones on average, and mostly too low.", "formation_energies": "They are VASP's, all lowered by 0.06 eV, which is our DFT code's difference from it on single points at a charge of 0, each with its own elements. That is because VASP's PAW files here are lighter."}, "values": {"host_band_gap_in_HSE06_eV": 0.6, "stable_charges": [0], "further_charges_may_be_stable": true, "transition_levels": [], "formation_energy_with_fermi_level_at_valence_band_top_eV": {"0": 1.56}, "formation_energy_with_fermi_level_in_mid_gap_eV": 1.56, "growth_for_these_energies": {"favours_the_defect": "most", "chemical_potentials_from_elements_at_0_K_eV": {"W": 0.0, "Sb": -0.08}, "in_equilibrium_with": ["elemental W", "solid Sb₂Te₃ from the Materials Project", "solid WTe₂ from the Materials Project"]}, "unpaired_electrons": {"0": 3}}, "bader_charges": {"method": "Bader's partition of r²SCAN+rVV10's density in our DFT code, on VASP's structures and spins, in units of e. They are usually much smaller than formal charges.", "by_the_cell's_charge": {"+2": {"guest": 0.99, "atom_that_it_replaces": 0.6, "nearest_neighbours": [{"element": "Te", "count": 6, "mean_charge": -0.46, "in_the_perfect_crystal": -0.48}]}, "0": {"guest": 0.88, "atom_that_it_replaces": 0.6, "nearest_neighbours": [{"element": "Te", "count": 6, "mean_charge": -0.52, "in_the_perfect_crystal": -0.48}]}}}, "second_code": {"method": "Our DFT code repeated the stable states in r²SCAN+rVV10 as single points on VASP's structures and spins, with its own PAW files and its own energies of the elements. It then searched each for a lower electronic state, with the spin free and the atoms held. The structures, the band edges, any change in a larger supercell and any hydrogen-like estimate are taken from the first calculation, so those aren't checked.", "formation_energy_from_the_elements_in_mid_gap": {"VASP_eV": 1.7, "dft_eV": 1.64, "difference_as_percent": -3.8}, "search_by_charge": {"+2": "It found no state more than 0.05 eV lower.", "0": "It found no state more than 0.05 eV lower."}}}, "HSE06": {"method": {"name": "HSE06 supercell at one k-point, with the atoms relaxed from where r²SCAN+rVV10 left them after a search in PBEsol, and corrected for its size, with r²SCAN+rVV10's changes of energy in a larger supercell of 100 atoms at four k-points", "program": "Our DFT code, after the semilocal runs in VASP 6.6.1, with our own scripts for the search, the relaxations and the size correction", "known_error": "As it's run here, against 33 measured levels of 4d and 5d metals on a site (21 in Si or Ge), this method was 0.12 eV off on average, or 10% of the gap (32% at worst), and mostly too high, where guessing mid-gap is 26% off. Any that it didn't find in the gap (6) count as at its edge. That passed our mark. For impurities of all sorts it missed our pass mark in Ge, since it lacked over a fifth of the levels and it often mistook the change from one guest to another: 30 levels were 24% of the gap off on average, and mostly too high. The tests of the method as it's run here weren't blind: the calculation, and our rules for which values count, were refined after results on those cases had been seen, though nothing was fitted to them."}, "values": {"host_band_gap_eV": 0.63, "stable_charges": [1, 0], "further_charges_may_be_stable": true, "transition_levels": [{"charges": "+1/0", "above_valence_band_eV": 0.02, "below_conduction_band_eV": 0.61}]}}, "DD-RSH-CAM": {"method": {"name": "DD-RSH-CAM supercell at one k-point, with the atoms relaxed from where r²SCAN+rVV10 left them after a search in PBEsol, and corrected for its size, with r²SCAN+rVV10's changes of energy in a larger supercell of 100 atoms at four k-points", "program": "Our DFT code, after the semilocal runs in VASP 6.6.1, with our own scripts for the search, the relaxations and the size correction", "known_error": "As it's run here, against 31 measured levels of 4d and 5d metals on a site (21 in Si or Ge), this method was 0.17 eV off on average, or 13% of the gap (32% at worst), and mostly too high, where guessing mid-gap is 25% off. Any that it didn't find in the gap (6) count as at its edge. That passed our mark. It gave no value for 2 more. For impurities of all sorts it missed our pass mark in Ge, since it lacked over a fifth of the levels and it often mistook the change from one guest to another: 30 levels were 23% of the gap off on average, and mostly too high. The tests of the method as it's run here weren't blind: the calculation, and our rules for which values count, were refined after results on those cases had been seen, though nothing was fitted to them."}, "values": {"host_band_gap_eV": 0.47, "stable_charges": [0], "further_charges_may_be_stable": true, "transition_levels": []}}}, "formation_energy_from_the_elements_in_mid_gap": {"about": "The guest comes from its element at 0 K, and any atom that it replaces returns to its own, so no compound limits their chemical potentials. The Fermi level is in the middle of HSE06's gap, and each method has its own lowest charge there. The elements have r²SCAN's structures and magnetic orders in each method, but for weak moments and moves worth under 0.05 eV, and any change that r²SCAN found in a larger supercell is added in each. Unless it's noted otherwise, the r²SCAN and rev-vdW-DF2 values are VASP's, shifted by our DFT code's difference from it on single points in r²SCAN. The HSE06 value comes from the same code and supercells as its levels, with no dispersion forces. The rev-vdW-DF2 value comes from single points in VASP on r²SCAN's structures and spins, at each charge within 0.5 eV of the lowest in r²SCAN. HSE06's and rev-vdW-DF2's formation energies haven't been checked against measurements. HSE06's value rests on elemental W, and a hybrid is poorly suited to a metal with partly filled d bands.", "r²SCAN+rVV10": {"program": "VASP, shifted towards our DFT code", "charge": 0, "energy_eV": 1.64}, "HSE06": {"program": "our DFT code", "charge": 0, "energy_eV": 1.34, "by_charge_with_fermi_level_at_valence_band_top_eV": {"+1": 1.32, "0": 1.34}}, "rev-vdW-DF2": {"program": "VASP, shifted towards our DFT code", "charge": 0, "energy_eV": 2.1}, "agreement": {"on_the_sign": "they agree", "spread_eV": 0.76, "spread_as_percent_of_the_mean_size": 45}}, "explaining_quantities": {"about": "These are for the first supercell, and the charges that came out stable, except those whose energy is only an estimate. Each functional relaxes from the last one's structure, and stops once it's predicted to gain under 8 meV more (16 in r²SCAN, after its first step), so distances may be a few hundredths of an Å off its own minimum, or still the last one's. One k-point can split bonds that should be equal, by as much as 6% for a soft centre in a narrow gap, and so a splitting of that size doesn't show a real distortion. A guest's move off its site may be false too. Orbitals are Kohn–Sham ones at the supercell's one k-point, which misses the band edges, and count from that functional's own valence-band top with no correction for the cell's charge, so they aren't transition levels. The nearest atoms needn't all be bonded.", "host_band_edges_on_r²SCAN+rVV10's_structure_with_the_mean_potentials_aligned": {"r²SCAN+rVV10": {"valence_band_top_eV": 0.0, "conduction_band_bottom_eV": 0.44}, "HSE06": {"valence_band_top_eV": -0.16, "conduction_band_bottom_eV": 0.44}}, "host_static_permittivity_in_r²SCAN_principal_values": [27.1, 157.0, 159.9], "r²SCAN+rVV10": {"moments_and_shares": "within VASP's atomic spheres", "nearest_atoms_of_the_replaced_atom_Å": {"Te": [2.98, 3.01, 3.02, 3.19, 3.2, 3.22]}, "by_charge": {"+2": {"is_settled": false, "nearest_atoms_Å": {"Te": [2.72, 2.74, 2.75, 2.81, 2.84, 2.85]}, "guest_off_its_site_Å": 0.1, "largest_move_of_a_host_atom_Å": 0.34, "the_cell's_moment_μB": 1, "moment_on_the_guest_μB": 1.23, "highest_filled_orbital": {"eV": -0.26, "percent_on_the_guest": 44}, "lowest_empty_orbital": {"eV": 0.08, "percent_on_the_guest": 46}}, "0": {"nearest_atoms_Å": {"Te": [2.8, 2.8, 2.81, 2.85, 2.85, 2.87]}, "guest_off_its_site_Å": 0.18, "largest_move_of_a_host_atom_Å": 0.33, "the_cell's_moment_μB": 3, "moment_on_the_guest_μB": 2.27, "highest_filled_orbital": {"eV": 0.04, "percent_on_the_guest": 35}, "lowest_empty_orbital": {"eV": 0.7, "percent_on_the_guest": 2}}}}, "HSE06": {"moments_and_shares": "Hirshfeld's and Voronoi's, in our DFT code", "nearest_atoms_of_the_replaced_atom_Å": {"Te": [2.96, 2.99, 3.0, 3.18, 3.2, 3.21]}, "by_charge": {"+1": {"nearest_atoms_Å": {"Te": [2.76, 2.77, 2.8, 2.83, 2.83, 2.84]}, "guest_off_its_site_Å": 0.15, "largest_move_of_a_host_atom_Å": 0.31, "the_cell's_moment_μB": 2, "moment_on_the_guest_μB": 1.85, "highest_filled_orbital": {"eV": -0.13, "percent_on_the_guest": 16}, "lowest_empty_orbital": {"eV": 0.39, "percent_on_the_guest": 27}}, "0": {"nearest_atoms_Å": {"Te": [2.82, 2.82, 2.82, 2.84, 2.84, 2.86]}, "guest_off_its_site_Å": 0.2, "largest_move_of_a_host_atom_Å": 0.3, "the_cell's_moment_μB": 3, "moment_on_the_guest_μB": 2.3, "highest_filled_orbital": {"eV": 0.01, "percent_on_the_guest": 18}, "lowest_empty_orbital": {"eV": 0.96, "percent_on_the_guest": 1}}}}, "DD-RSH-CAM": {"moments_and_shares": "Hirshfeld's and Voronoi's, in our DFT code", "nearest_atoms_of_the_replaced_atom_Å": {"Te": [2.97, 3.0, 3.01, 3.19, 3.2, 3.22]}, "by_charge": {"0": {"nearest_atoms_Å": {"Te": [2.82, 2.82, 2.83, 2.85, 2.85, 2.87]}, "guest_off_its_site_Å": 0.2, "largest_move_of_a_host_atom_Å": 0.31, "the_cell's_moment_μB": 3, "moment_on_the_guest_μB": 2.32, "highest_filled_orbital": {"eV": -0.06, "percent_on_the_guest": 14}, "lowest_empty_orbital": {"eV": 0.79, "percent_on_the_guest": 1}}}}}, "structure": {"host": {"relaxed_in": "r²SCAN+rVV10", "relaxed_by": "our DFT code", "cell": {"a": 7.526, "b": 4.339, "c": 10.692, "beta": 103.61}, "sites": [["Bi", "2m", 0.3967, 0, 0.1951], ["Sb", "2n", 0.1013, 0.5, 0.8084], ["Te", "1a", 0, 0, 0], ["Te", "1e", 0.5, 0.5, 0], ["Te", "2m", 0.2064, 0, 0.646], ["Te", "2n", 0.2771, 0.5, 0.3604]], "starting_structure": "an ordered model of a disordered alloy, made by putting other elements into a structure from the Materials Project or the Crystallography Open Database and relaxing it with the learned potential PET-OMat"}, "defect_in_r²SCAN+rVV10": {"supercell_vectors_Å": [[-7.526, 8.678, 0.004], [5.016, 4.339, 10.388], [2.51, 8.678, -10.393]], "the_16_nearest_atoms_from_the_guest_by_charge_Å": {"+2, not settled": [["Te", 1.06, -1.94, -1.59], ["Te", 1.11, 1.96, -1.55], ["Te", -2.23, 0.03, -1.6], ["Te", -1.12, -1.95, 1.69], ["Te", -1.09, 1.98, 1.71], ["Te", 2.27, 0.01, 1.72], ["Sb", 0.0, 4.34, -0.07], ["Bi", 3.78, -2.14, -0.13], ["Sb", -0.06, -4.35, -0.08], ["Bi", -3.76, -2.2, -0.16], ["Bi", -3.75, 2.23, -0.1], ["Bi", 3.83, 2.15, -0.14], ["Sb", -2.47, 0.01, 3.88], ["Bi", 1.26, -2.14, 3.92], ["Bi", 1.25, 2.18, 3.95], ["Te", 2.48, 0.0, -4.71]], "0": [["Te", 1.08, 1.99, -1.64], ["Te", 1.06, -1.98, -1.67], ["Te", -2.25, 0.0, -1.69], ["Te", -1.16, -1.99, 1.68], ["Te", -1.14, 1.99, 1.69], ["Te", 2.32, 0.01, 1.69], ["Bi", -3.73, 2.18, -0.19], ["Sb", 0.01, 4.32, -0.18], ["Sb", 0.0, -4.32, -0.18], ["Bi", 3.75, -2.18, -0.22], ["Bi", -3.76, -2.18, -0.23], ["Bi", 3.78, 2.15, -0.23], ["Sb", -2.46, 0.01, 3.78], ["Bi", 1.24, -2.16, 3.84], ["Bi", 1.27, 2.18, 3.86], ["Te", 2.51, -4.33, 1.84]]}}}, "notes": {"on all the methods": ["Charges from +3 to −1 were calculated, in a supercell of 50 atoms whose images lie 11.5 Å apart. There, at one mean-value k-point, away from Γ, VASP relaxed 48 defect structures with PBEsol, and then, with r²SCAN+rVV10, the best at each charge that the defect held. A relaxation stops, often at its first step in the second functional, once it is predicted to gain under 4 meV more in the first or 8 meV in the second (16 after its first step), and that gain is counted. One that runs out of steps may have up to 50 meV left. The size correction (after Kumagai and Oba) uses a static permittivity of 27 to 160 by axis. Across a direct gap of only 0.47 eV that permittivity may be too large, and so the correction too small. It may also be unconverged. Of the structures in PBEsol, 16 began from random distortions, at charges of +3, +2, +1 and 0. Where PBEsol left other forms near the best there, the lowest few were relaxed in r²SCAN+rVV10 too. That stage found no clearly lower state that is counted.", "Only the nearest neighbours are listed, so longer bonds may be left out.", "Every value leaves out spin–orbit coupling, which in r²SCAN+rVV10 narrows the host's gap by 0.35 eV (78%). It is strong in the 5d shell of W, so any level or spin that involves that shell is less sure.", "The host was relaxed with its symmetry kept. On a coarser k-mesh that both codes took, VASP's gap with the supercell's PAW files differs from our DFT code's in HSE06 by −0.069 eV (−11.4%), and in DD-RSH-CAM by −0.055 eV (−11.9%). The conduction-band bottom is set by our DFT code's gap, so depths below it from VASP's cells would change by as much against VASP's own.", "DD-RSH-CAM's share of exact exchange comes from the electronic permittivity in r²SCAN, and wasn't made self-consistent. Fitted to the screening in the random-phase approximation on r²SCAN's bands, its inverse range is 1.17 Å⁻¹.", "Spin–orbit coupling closes the host's gap in r²SCAN, or nearly does, and may invert its bands, so that gap's change may understate how far the edges move.", "The search can still miss a lower structure. In 91 settled defects of a random sample, twelve further random starting structures at each charge that they held lowered the least energy at some Fermi level by over 0.1 eV in 11, in r²SCAN's first supercell. The median of those falls was 0.4 eV (17% of the gap), and the largest 1.9 eV. Counting unstable charges too, 27 of 424 states fell by over 0.1 eV. This record's values include no such further random structures.", "To scale any error here, 0.1 eV is 17% of this crystal's gap in HSE06. The tests and other runs of ours that the methods' notes cite mostly used earlier builds of the programs."], "on r²SCAN+rVV10": ["Aligned by the mean electrostatic potential, HSE06's valence-band top lies 0.16 eV below r²SCAN+rVV10's, and its conduction-band bottom 0.01 eV above r²SCAN+rVV10's, whose gap is 0.44 eV with the supercell's settings. Unless it is said below, a deep level stays put while those edges move, so its depth changes by that edge's shift.", "With r²SCAN+rVV10, VASP also relaxed the states that are stable or nearly so in a larger supercell, of 100 atoms whose images lie 15.1 Å apart, and corrected them likewise. That changed their energies by +0.33 eV at +3, +0.29 eV at +2, +0.20 eV at +1 and +0.05 eV at 0. In that cell they and the perfect crystal were last relaxed with four k-points in place of one, which by itself changed their energies by up to 0.03 eV, except that a state with a trapped or a widely spread carrier kept one, and takes that change from a state without it. The results include those changes, while the structures and the relaxation that follows a capture are the first cell's. Any other charge takes the change of the nearest one that was repeated. Counting from the valence-band top, the first cell alone gave (+3/+2) at 0.02 eV; (+2/0) at 0.19 eV. Not all of that is settled. A still larger cell might move (+2/0) by up to as much again, either way.", "At a charge of +2, with one unpaired electron and 68% of the atoms' spin on one W, it has 6 Te at 2.72 to 2.85 Å, where Sb had 6 Te at 2.99 to 3.21 Å. At a charge of 0, with three unpaired electrons and 78% of the atoms' spin on one W, it has 6 Te at 2.80 to 2.87 Å, where Sb had 6 Te at 2.99 to 3.21 Å.", "These energies put the crystal 2 meV per atom above its competing phases of other formulas, which is within the functional's error, so it is taken as level with them, which narrows the chemical potentials' range or fixes them.", "The following capture's numbers are only for information, and aren't settled, since the energy of one of its two charges isn't. At a charge of +2 the defect can capture an electron from the conduction-band bottom, which frees 0.41 eV. The atoms then move, by 1.8 amu^½ Å in mass-weighted distance, and give 0.05 eV to phonons, so the emission peaks at 0.35 eV. They relax too little within the cell for the phonons' energy to be told from noise, but by a classical estimate the band is 0.12 eV wide at half its height at 300 K. As it came, that energy is 13 meV, for a Huang–Rhys factor of 4.1, which is only for information. The two states' parabolas cross 0.60 eV up, which is the classical barrier to capture without light. Any error in HSE06's gap passes into these energies. This capture is at the level (+2/+1), 0.20 eV above the valence-band top and 0.41 eV below the conduction-band bottom. That isn't among the levels above, since the state at a charge of +1 misses being stable by 0.13 eV where it comes nearest. In that state, with two unpaired electrons and 76% of the atoms' spin on one W, it has 6 Te at 2.75 to 2.86 Å, where Sb had 6 Te at 2.99 to 3.21 Å.", "Where W has a partly filled d or f shell, its levels are less sure, since r²SCAN misplaces such a shell. At a charge of −1 a state with two unpaired electrons lay lowest in PBEsol, but had some of its charge in a band. So the one that was kept, with no unpaired electrons, may be an excited state, and that charge more stable than it seems.", "At a charge of +2, but for the move of the valence-band top to HSE06's, holes are bound hardly more deeply than in the perfect crystal, if at all, and may lie on the host. So that charge isn't counted. The charge +1 misses being stable by 0.13 eV. But its hole is taken to move with the valence-band top from r²SCAN to HSE06, which adds 0.16 eV, while those at +2 aren't, in much the same structure. So it may be stable, and its energy and levels aren't settled. Whether a charge more positive than 0 is stable isn't known, since that turns on an energy that this method can't give.", "These numbers aren't settled, and are only for information. With the Fermi level at the valence-band top, the formation energy came out at 1.43 eV at a charge of +3, 1.41 eV at +2 and 1.61 eV at +1. Counted from the valence-band top, the runs put the level (+2/0) at 0.07 eV.", "The chemical potentials rest on energies at 0 K in r²SCAN+rVV10, by our DFT code, of the elements, the host and any competing phases, each relaxed within its symmetry and searched for lower magnetic states in small cells. Those phases were picked from lists of known and predicted crystals by earlier calculations and learned potentials' estimates, so one may have been missed. Unmeasured cells that seem to be only the host with a little of the guest weren't counted."], "on HSE06": ["Our DFT code then relaxed the perfect cell and six of the defect's structures in HSE06, on the same lattice but without dispersion forces. The perfect cell's atoms moved by up to 0.05 Å, which gained 0.05 eV, and the defect's structures were given the same moves beforehand. The valence-band top and the gap of 0.63 eV are HSE06's by our DFT code for the crystal's own cell, whose atoms were relaxed likewise, but on a k-mesh and with its symmetry kept. That widened the gap by 0.03 eV.", "The study in r²SCAN has these doubts. At a charge of +2, but for the move of the valence-band top to HSE06's, holes are bound hardly more deeply than in the perfect crystal, if at all, and may lie on the host. So that charge isn't counted. The charge +1 misses being stable by 0.13 eV. But its hole is taken to move with the valence-band top from r²SCAN to HSE06, which adds 0.16 eV, while those at +2 aren't, in much the same structure. So it may be stable, and its energy and levels aren't settled. Whether a charge more positive than 0 is stable isn't known, since that turns on an energy that this method can't give. The hybrid started only from its structures, so a level beside a charge of +2 isn't settled here either.", "At each structure's end our DFT code searched for a lower electronic state, with the net spin free. The atoms were held in that search, so it can miss a state that is lower only once they have moved. At a charge of −1 it found a state 0.50 eV lower, with a net moment of 2.0 μB, which isn't counted, since a carrier is in a band or a wide orbital there, which gains too much by exchange with itself in so small a cell.", "With r²SCAN+rVV10, VASP also relaxed the states that are stable or nearly so in a larger supercell, of 100 atoms whose images lie 15.1 Å apart, and corrected them likewise. That changed their energies by +0.33 eV at +3, +0.29 eV at +2, +0.20 eV at +1 and +0.05 eV at 0. In that cell they and the perfect crystal were last relaxed with four k-points in place of one, which by itself changed their energies by up to 0.03 eV, except that a state with a trapped or a widely spread carrier kept one, and takes that change from a state without it. HSE06 wasn't run in that cell, and its energies at those charges are given the same changes. A still larger cell might move a level by up to as much again, either way. Any other charge takes the change of the nearest one that was repeated.", "As the Fermi level rises through the gap, the defect's charge goes from +1 to 0. (+1/0) lies 0.02 eV above the valence-band top and 0.61 eV below the conduction-band bottom. No negative state was found to be stable in the gap.", "Counting from the valence-band top, the study from r²SCAN+rVV10's energies, in HSE06's gap of 0.60 eV on r²SCAN's structure, has (+2/0) at 0.07 eV. Not all of that study's levels are settled.", "At a charge of +1, with two unpaired electrons and 77% of the atoms' spin on one W, it has 6 Te at 2.76 to 2.84 Å, where Sb had 6 Te at 2.96 to 3.20 Å. At a charge of 0, with three unpaired electrons and 76% of the atoms' spin on one W, it has 6 Te at 2.82 to 2.86 Å, where Sb had 6 Te at 2.96 to 3.20 Å.", "The defect's own relaxation in HSE06 gained 0.03 eV at +3, 0.01 eV at +2, 0.02 eV at +1, 0.01 eV at 0 and 0.05 eV at −1.", "Where W has a partly filled d or f shell, its levels are less sure, since its starting structures and spins come from semilocal functionals, and a hybrid too can misplace such a shell.", "The level (+1/0) lies so near the valence-band top that the charge +1 may not be stable."], "on DD-RSH-CAM": ["Our DFT code then relaxed the perfect cell and six of the defect's structures in DD-RSH-CAM, on the same lattice but without dispersion forces. The perfect cell's atoms moved by up to 0.02 Å, which gained 0.00 eV, and the defect's structures were given the same moves beforehand. The valence-band top and the gap of 0.47 eV are DD-RSH-CAM's by our DFT code for the crystal's own cell, whose atoms were relaxed likewise, but on a k-mesh and with its symmetry kept. That widened the gap by 0.01 eV. DD-RSH-CAM's share of exact exchange falls from 100% at short range to 3% at long range, which is the inverse of the crystal's electronic permittivity, and is half way between at 0.4 Å.", "The study in r²SCAN has these doubts. At a charge of +2, but for the move of the valence-band top to HSE06's, holes are bound hardly more deeply than in the perfect crystal, if at all, and may lie on the host. So that charge isn't counted. The charge +1 misses being stable by 0.13 eV. But its hole is taken to move with the valence-band top from r²SCAN to HSE06, which adds 0.16 eV, while those at +2 aren't, in much the same structure. So it may be stable, and its energy and levels aren't settled. Whether a charge more positive than 0 is stable isn't known, since that turns on an energy that this method can't give. The hybrid started only from its structures, so a level beside a charge of +2 isn't settled here either.", "At each structure's end our DFT code searched for a lower electronic state, with the net spin free. The atoms were held in that search, so it can miss a state that is lower only once they have moved. At a charge of −1 it found a state 0.50 eV lower, with a net moment of 2.0 μB, which isn't counted, since a carrier is in a band or a wide orbital there, which gains too much by exchange with itself in so small a cell.", "With r²SCAN+rVV10, VASP also relaxed the states that are stable or nearly so in a larger supercell, of 100 atoms whose images lie 15.1 Å apart, and corrected them likewise. That changed their energies by +0.33 eV at +3, +0.29 eV at +2, +0.20 eV at +1 and +0.05 eV at 0. In that cell they and the perfect crystal were last relaxed with four k-points in place of one, which by itself changed their energies by up to 0.03 eV, except that a state with a trapped or a widely spread carrier kept one, and takes that change from a state without it. DD-RSH-CAM wasn't run in that cell, and its energies at those charges are given the same changes. A still larger cell might move a level by up to as much again, either way. Any other charge takes the change of the nearest one that was repeated.", "The defect is neutral at every Fermi level, with no level found in the gap. No positive state was found to be stable in the gap (though the crossing (+1/0) lies only 0.09 eV inside the valence band). No negative state was found to be stable in the gap.", "Counting from the valence-band top, the study from r²SCAN+rVV10's energies, in HSE06's gap of 0.6 eV, has (+2/0) at 0.07 eV. That puts (+2/0) 0.53 eV below HSE06's conduction-band bottom. Not all of that study's levels are settled.", "At a charge of 0, with three unpaired electrons and 77% of the atoms' spin on one W, it has 6 Te at 2.82 to 2.87 Å, where Sb had 6 Te at 2.98 to 3.21 Å.", "The defect's own relaxation in DD-RSH-CAM gained 0.02 eV at +3, 0.01 eV at +2, 0.01 eV at +1, 0.01 eV at 0 and 0.02 eV at −1.", "Where W has a partly filled d or f shell, its levels are less sure, since its starting structures and spins come from semilocal functionals, and a hybrid too can misplace such a shell."]}, "run_times": ["HSE06 single point, with a search for lower states, in our DFT code (50 atoms): 821 s on 8 vCPUs (Intel Xeon).", "HSE06 relaxation, with a search for lower states, in our DFT code, 7 runs (50 atoms): 300 to 1,794 s each on 8 vCPUs (AMD EPYC, Intel Xeon).", "HSE06 band edges of the host in our DFT code, 2 runs (10 atoms): 20 to 21 s each on 16 vCPUs (Intel Xeon).", "HSE06 relaxation of the host's own cell in our DFT code (10 atoms): 47 s on 8 vCPUs (AMD EPYC).", "DD-RSH-CAM single point, with a search for lower states, in our DFT code (50 atoms): 683 s on 8 vCPUs (Intel Xeon).", "DD-RSH-CAM relaxation, with a search for lower states, in our DFT code, 7 runs (50 atoms): 619 to 2,729 s each on 8 vCPUs (AMD EPYC, Intel Xeon).", "DD-RSH-CAM band edges of the host in our DFT code, 2 runs (10 atoms): 20 to 38 s each on 16 vCPUs (AMD EPYC, Intel Xeon).", "DD-RSH-CAM relaxation of the host's own cell in our DFT code (10 atoms): 58 s on 8 vCPUs (AMD EPYC).", "HSE06 single point of a reference in our DFT code, 2 runs (1 to 2 atoms): 14 to 79 s each on 8 vCPUs (AMD EPYC, Intel Xeon).", "r²SCAN+rVV10 single point, with a search for lower states, in our DFT code, 3 runs (50 atoms): 76 to 145 s each on 8 vCPUs (Intel Xeon).", "r²SCAN+rVV10 single point of a reference in our DFT code, 2 runs (1 to 2 atoms): 5 to 6 s each on 8 vCPUs (Intel Xeon)."]}